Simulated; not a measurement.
{"formula": "TiRuSb", "space_group": "Pnma", "property": "plasma frequency and Fermi velocity", "method": {"name": "r²SCAN", "program": "The DFT code and BoltzTraP2 26.3.1", "known_error": "In our tests on 28 metals, its plasma frequencies missed the measured ones by 13% in the median and were mostly too high, most of all in the magnets Fe and FeSn, at 1.7 and 2.6 times the measured."}, "notes": ["BoltzTraP2 interpolated the bands from 168 irreducible k-points. The sums over the Fermi surface are at 300 K, without spin–orbit coupling. The plasma frequency is Drude's, unscreened. All electrons are taken to have one mean free path λ, which isn't calculated. Correlations that make electrons heavier are left out."], "caution": "The crystal's structure or ground state is in some doubt; see the notes after the results.", "structure": {"cell": {"a": 6.659, "b": 4.165, "c": 7.67}, "sites": [["Ti", "4c", 0.0246, 0.25, 0.2317], ["Ru", "4c", 0.1225, 0.25, 0.5789], ["Sb", "4c", 0.2321, 0.25, 0.9066]], "relaxed_in": "r²SCAN", "starting_structure": "a guess, made by putting other elements into a known structure and scaling its cell"}, "values": {"plasma_frequency_eV": 2.68, "rms_fermi_velocity_1e5_m_per_s": 2.68, "resistivity_times_mean_free_path_1e-16_ohm_m2": 20.1, "lowest_plasma_frequency_eV": 2.54, "highest_plasma_frequency_eV": 2.83, "resistivity_times_mean_free_path_along_best_axis_1e-16_ohm_m2": 19.7, "resistivity_times_mean_free_path_along_worst_axis_1e-16_ohm_m2": 20.8}, "ground_state": {"method": "r²SCAN", "program": "dft", "energy_above_hull_meV_per_atom": 179, "magnetic_order": "none"}, "notes_on_the_results": {"notes": ["The plasma frequency is 2.83 eV along c, 2.65 along a and 2.54 along b, with a root mean square of 2.68. On their own k-mesh, these sums have 0.68 states per eV and atom at the Fermi level.", "The resistivity times λ is 19.7 × 10⁻¹⁶ Ω m² along c, 19.9 along b and 20.8 along a, with a harmonic mean of 20.1.", "The remaining notes are on the crystal's structure and ground state.", "Another structure of this formula, one from the Materials Project in space group F-43m, lies 87 meV per atom below the crystal."]}, "run_times": {"this_property": ["r²SCAN single point with band energies, 3 runs (12 atoms, 224 k-points): from 13 s (bands at 69 k-points) to 30 s (bands at 320 k-points) on 16 vCPUs (AMD EPYC), summing to 56 s.", "BoltzTraP2, band interpolation and Boltzmann transport, 2 runs (12 atoms, 6 bands): 2 s (69 irreducible k-points) and 2 s (168 irreducible k-points) on 4 vCPUs (Intel Xeon).", "Together these used 15 vCPU-minutes."]}}